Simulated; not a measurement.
{"formula": "BaSi2S5", "space_group": "Fd-3m", "property": "relaxed structure and formation energy", "method": {"name": "r²SCAN+rVV10", "program": "dft", "known_error": "On compounds with a large volume per atom in our tests, it missed measured formation enthalpies by 0.06 eV per atom and volumes by 1.7% on average. Its competing phases and elements may have used any of our builds. Put on one zero, their energies agreed within 0.13 meV per atom in nine of ten, but about one magnetic run in fifty ended in another state."}, "notes": ["The hull is built from a list of measured and predicted phases of these elements, in the same method. Most of those were relaxed by a learned potential and then loosely by DFT, which in a few left the potential's cell as it was.", "A label such as S1 counts that element's sites, in the structure's order.", "The formation energy is relative to bcc Ba, diamond Si and orthorhombic S₈.", "Our list of phases has no other structure of this formula, so none was compared.", "The gap in r²SCAN+rVV10 is typically 20 to 30% too narrow, by our tests."], "caution": "Some of these results are doubtful; see the notes after them.", "values": {"formation_energy_eV_per_atom": -1.29, "energy_above_hull_meV_per_atom": 0, "cohesive_energy_eV_per_atom": 4.69, "band_gap_eV": 3.03, "gap_is_direct": false, "least_direct_gap_eV": 3.08, "density_g_per_cm3": 2.96, "volume_Å3_per_atom": 24.85, "magnetic_order": "none", "dimensions_of_bonding": 3, "is_polar": false, "nearest_neighbours_Å": {"Si–S": 2.06, "Ba–S": 3.21}, "neighbours": {"Ba": "12 S (6 at 3.21 and 6 at 3.98 Å) [distorted BaS₁₂ icosahedron]", "Si": "4 S (1 at 2.06 and 3 at 2.14 Å) [SiS₄ tetrahedron]", "S1": "1 Si at 2.06 Å and 3 Ba at 3.21 Å", "S2": "2 Si at 2.14 Å (106° apart) and 2 Ba at 3.98 Å"}, "shortest_distances_of_other_pairs_Å": {"Si–Si": 3.42}, "lowest_mixture_of_other_formulas": [{"formula": "SiS2", "space_group": "P2_1/c", "share_of_atoms": 0.562, "formation_energy_eV_per_atom": -0.753, "structure_is_from": "the Materials Project"}, {"formula": "Ba2SiS4", "space_group": "P2_1/m", "share_of_atoms": 0.438, "formation_energy_eV_per_atom": -1.919, "structure_is_by_analogy": true}], "energy_above_that_mixture_meV_per_atom": -26}, "structure": {"origin_choice": 2, "cell": {"a": 14.706}, "sites": [["Ba", "16c", 0, 0, 0], ["Si", "32e", 0.2928, 0.2928, 0.2928], ["S", "32e", 0.2117, 0.2117, 0.2117], ["S", "48f", 0.4548, 0.125, 0.125]], "relaxed_in": "r²SCAN+rVV10", "before_relaxation": {"source": "a guess, made by putting other elements into another crystal's structure, and relaxing or resizing it with learned potentials", "space_group": "Fd-3m", "origin_choice": 2, "cell": {"a": 14.836}, "sites": [["Ba", "16c", 0, 0, 0], ["Si", "32e", 0.2931, 0.2931, 0.2931], ["S", "32e", 0.2127, 0.2127, 0.2127], ["S", "48f", 0.4562, 0.125, 0.125]]}}, "notes_on_the_results": {"notes": ["A learned potential took the relaxation's first steps, and DFT finished it. Its relaxation looked for no distortion of lower symmetry, except any that an order of spins or orbitals brings. A separate calculation of its harmonic phonons, in the same method, gave an imaginary mode. That may mean that the crystal would distort at 0 K. These values are for the structure as given.", "Its formula gives only the ratio of its atoms. Judged by their distances, some form Si4S10 groups.", "Through its 12 S, Ba shares faces with 6 Ba, edges with 6 Si, and corners with 6 Si. Through its 4 S, Si shares edges with 3 Ba, and corners with 3 Ba and 3 Si (Si–S–Si 106°).", "The SiS₂ in the mixture lies 7 meV per atom below a measured form, which is in space group Ibam (COD 1010272).", "The relaxed crystal is itself among the listed phases, one built by analogy with a form of BaGe₂S₅.", "No moments survive from a start with parallel spins.", "The band gap is indirect, from L to Γ. The least direct gap lies at Γ."]}, "run_times": {"relaxation_and_ground_state": ["The learned potential PET-MAD, first guess at the structure, which DFT may not use (32 atoms): 13 s on 4 vCPUs (AMD EPYC).", "r²SCAN+rVV10 single point (32 atoms, 16 k-points, spin-polarised): 28 s on 4 vCPUs (AMD EPYC).", "r²SCAN+rVV10 single point (32 atoms, 4×4×4 k-mesh): 13 s on 16 vCPUs (AMD EPYC).", "r²SCAN+rVV10 relaxation (32 atoms, 16 k-points, 6 steps): 9 s on 16 vCPUs (AMD EPYC).", "r²SCAN+rVV10 single point with band energies, 2 runs (32 atoms, 16 k-points): 9 s (bands at 5 k-points) and 10 s (bands at 8 k-points) on 16 vCPUs (AMD EPYC).", "Together these used 14 vCPU-minutes."]}}